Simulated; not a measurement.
{"formula": "Ti2NbAu", "space_group": "P4/mmm", "property": "relaxed structure and formation energy", "method": {"name": "r²SCAN", "program": "our DFT code", "known_error": "On alloys and other crystals with few anions or none in our tests, it missed measured formation enthalpies by 0.05 eV per atom and volumes by 1.5% on average. Its competing phases and elements may have used any of our builds. Put on one zero, their energies agreed within 0.13 meV per atom in nine of ten, but about one magnetic run in fifty ended in another state."}, "notes": ["A learned potential took the relaxation's first steps, and DFT finished it. No distortion of lower symmetry was looked for, except any that an order of spins or orbitals brings, so the crystal may be unstable against one.", "The values with spin–orbit coupling rest on a further run, with no atom moved. All the others leave it out. In our tests on six compounds, our DFT code and VASP differed by 0.01 eV per atom on average in the coupling's effect on the formation energy.", "The hull is built from a list of measured and predicted phases of these elements, in the same method. Most of those were relaxed by a learned potential and then loosely by DFT, which in a few left the potential's cell as it was.", "In our tests the cohesive energies of 22 transition metals missed by 0.4 eV per atom on average, and a compound carries its elements' errors in proportion.", "The states at the Fermi level are averaged over about 0.1 eV.", "The formation energy is relative to ω-Ti (lower in r²SCAN than its usual form), bcc Nb and fcc Au."], "values": {"formation_energy_eV_per_atom": -0.276, "energy_above_hull_meV_per_atom": 54, "cohesive_energy_eV_per_atom": 5.08, "band_gap_eV": 0.0, "states_at_fermi_level_per_eV_per_atom": 1.0, "unenhanced_sommerfeld_coefficient_mJ_per_K2_per_mol_of_atoms": 2.36, "density_g_per_cm3": 9.42, "volume_Å3_per_atom": 16.99, "magnetic_order": "none", "formation_energy_with_spin_orbit_eV_per_atom": -0.299, "band_gap_with_spin_orbit_eV": 0.0, "states_at_fermi_level_with_spin_orbit_per_eV_per_atom": 0.99, "dimensions_of_bonding": 3, "is_polar": false, "nearest_neighbours_Å": {"Ti–Nb": 2.78, "Ti–Au": 2.84}, "neighbours": {"Ti": "4 Nb at 2.78 Å, 4 Au at 2.84 Å and 6 Ti (1 at 3.07, 4 at 3.27 and 1 at 3.28 Å)", "Nb": "8 Ti at 2.78 Å, 2 Au at 3.18 Å and 4 Nb at 3.27 Å", "Au": "8 Ti at 2.84 Å, 2 Nb at 3.18 Å and 4 Au at 3.27 Å"}, "lowest_mixture_of_other_formulas": [{"formula": "Ti3Nb3Au2", "space_group": "R32", "share_of_atoms": 0.667, "formation_energy_eV_per_atom": -0.301, "structure_is_by_analogy": true}, {"formula": "Ti3Au", "space_group": "Pm-3n", "share_of_atoms": 0.333, "formation_energy_eV_per_atom": -0.387, "structure_is_from": "the Materials Project"}], "energy_above_that_mixture_meV_per_atom": 53}, "structure": {"cell": {"a": 3.271, "c": 6.352}, "sites": [["Ti", "2g", 0, 0, 0.2419], ["Nb", "1c", 0.5, 0.5, 0], ["Au", "1d", 0.5, 0.5, 0.5]], "relaxed_in": "r²SCAN", "before_relaxation": {"source": "a calculated one from the Alexandria database", "space_group": "P4/mmm", "cell": {"a": 3.292, "c": 6.357}, "sites": [["Ti", "2g", 0, 0, 0.241], ["Nb", "1c", 0.5, 0.5, 0], ["Au", "1d", 0.5, 0.5, 0.5]]}}, "notes_on_the_results": {"notes": ["The crystal lies 54 meV per atom above another structure of this formula, one from our own calculations in space group Ama2. That structure has a formation energy of −0.330 eV per atom and 16.9 Å³ per atom, and is listed with 8 atoms in its primitive cell. On its own mesh of k-points, that structure's gap is zero in r²SCAN.", "No lower state came from starting with parallel or opposed spins."]}, "run_times": {"relaxation_and_ground_state": ["The learned potential PET-MAD, first guess at the structure, which DFT may not use (4 atoms): 12 s on 4 vCPUs (AMD EPYC).", "Our DFT code, r²SCAN single point, 23 runs: from 3 s (4 atoms, 486 k-points, light settings) to 23 s (8 atoms, 256 k-points, spin-polarised, light settings) on 4 vCPUs (AMD EPYC), summing to 4.1 min.", "Our DFT code, r²SCAN single point (8 atoms, 1,600 k-points, spin-polarised): 25 s on 16 vCPUs (AMD EPYC).", "Our DFT code, r²SCAN relaxation (4 atoms, 512 k-points, 5 steps): 6 s on 4 vCPUs (AMD EPYC).", "Our DFT code, r²SCAN relaxation, 2 runs (4 atoms, 4 steps): 12 s (3,150 k-points) and 13 s (3,200 k-points) on 16 vCPUs (AMD EPYC).", "Our DFT code, r²SCAN single point with band energies (4 atoms, 648 k-points, bands at 277 k-points): 9 s on 4 vCPUs (AMD EPYC).", "Our DFT code, r²SCAN single point with density of states (4 atoms, 2,000 k-points): 13 s on 4 vCPUs (AMD EPYC).", "Our DFT code, r²SCAN+SOC single point with density of states (4 atoms, 2,000 k-points): 15 s on 16 vCPUs (AMD EPYC).", "Together these used 37 vCPU-minutes."]}}